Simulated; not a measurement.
{"formula": "Sc4Ir3Zn", "space_group": "R-3m", "property": "surface energy and work function", "of": {"face": "(0 0 0 1)", "terminations": ["Zn, with Sc at 0.98 Å beneath it as cut", "Sc, with Ir at 0.87 Å and Sc at 1.87 Å beneath it as cut"]}, "method": {"name": "r²SCAN on a slab", "program": "dft", "known_error": "In our r²SCAN tests, work functions were 0.2 eV too low on average and up to 0.7 (37 faces of 16 crystals), and five elements' mean surface energies within 21% of measurement; compounds' are untested."}, "notes": ["The surface stress is rough: in our test on one face of a metal, it went from 0.8 to 1.9 N/m with the mesh and the thickness.", "The cut breaks 22.2 Sc–Zn (2.81 to 2.85 Å), 16.6 Ir–Zn (3.22 Å), 16.6 Sc–Sc (3.29 Å) and 11.1 Sc–Ir (2.83 Å) bonds per nm², for the two new faces together.", "The slab's two sides differ, so its energy and stress are their means, and any pair of numbers is in the order of the terminations.", "The slab is bare and stoichiometric. A learned potential (PET-OMat) chose its cut and starting positions, from which r²SCAN relaxed it, with its middle held. A reconstruction may have been missed, and no other thickness was tried.", "The values leave out spin–orbit coupling."], "caution": "The crystal's structure or ground state is in some doubt; see the notes after the results.", "values": {"mean_surface_energy_J_per_m2": 1.62, "work_function_eV": [3.78, 2.92], "mean_tensile_surface_stress_averaged_over_directions_N_per_m": 1.6, "outer_atoms_move_out_from_slab_middle_A": [{"Zn": -0.24}, {"Sc": -0.08}]}, "structure": {"cell": {"a": 4.565, "c": 22.512}, "sites": [["Sc", "6c", 0, 0, 0.1231], ["Sc", "6c", 0, 0, 0.3735], ["Ir", "3a", 0, 0, 0], ["Ir", "6c", 0, 0, 0.2489], ["Zn", "3b", 0, 0, 0.5]], "relaxed_in": "r²SCAN", "starting_structure": "a guess, made by putting other elements into another crystal's structure, and relaxing or resizing it with learned potentials", "slab": {"atoms": 16, "thickness_A": 15.0, "surface_cell": {"a": 4.57, "b": 4.56, "gamma": 120.0}}}, "ground_state": {"method": "r²SCAN", "program": "dft", "energy_above_hull_meV_per_atom": 0, "magnetic_order": "none"}, "notes_on_the_results": {"notes": ["Another cut of this face gives 1.52 J/m².", "The remaining notes are on the crystal's structure and ground state.", "Learned potentials relaxed some other structures of this formula and put them higher, and DFT didn't calculate them, so one may still be lower."]}, "run_times": {"this_property": ["The learned potential PET-OMat, first guess at the structure, which DFT may not use (8 atoms): 10 s on 4 vCPUs (AMD EPYC).", "The learned potential PET-OMat, screening and relaxations of candidate slabs, 3 runs (at most 112 atoms): from 41 s (1 face) to 3.8 min (15 faces) on 16 vCPUs, summing to 5.6 min.", "r²SCAN relaxation in a fixed cell, 7 runs (cell with vacuum): from 18 s (16 atoms, 64 k-points, 5 steps) to 6.1 min (48 atoms, 20 k-points, 7 steps) on 16 vCPUs (Intel Xeon), summing to 15 min.", "r²SCAN single point, 3 runs: from 78 s (16 atoms, 144 k-points, cell with vacuum) to 3.3 min (8 atoms, 1,428 k-points) on 4 vCPUs (Intel Xeon), summing to 6.3 min.", "r²SCAN single point, 10 runs: from 45 s (8 atoms, 1,512 k-points) to 6.2 min (48 atoms, 42 k-points, cell with vacuum) on 16 vCPUs (Intel Xeon), summing to 21 min.", "Together these used 12 vCPU-hours.", "These runs were for 7 cuts of its faces together."]}}